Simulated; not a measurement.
{"formula": "TmHg3", "space_group": "P6_3/mmc", "property": "optical response and colour of a metal", "method": {"name": "r²SCAN", "program": "our DFT code", "known_error": "In our tests on 21 metals, its reflectance near 633 nm missed the measured one by 4 percentage points in the median, but by 19 to 28 in copper, TiN and AuAl₂, and in an earlier test by 38 in VN."}, "notes": ["The spectrum is that of independent particles, without local fields or spin–orbit coupling. The free electrons' damping isn't calculated, but taken as 0.1 eV. The transitions between bands are smeared by 0.1 eV, and their lifetimes, which would smooth peaks and dips, are left out.", "A reflectance is a flat surface's at normal incidence, and the colour is that of its mirror reflection in daylight. They and ε are means over polarisations. The film is free-standing and has that mean ε, and the sunlight is AM1.5G. The sphere is far smaller than the wavelength, and a value for a range is a mean over photon energy.", "The 4f electrons of Tm are held in the core, so every transition from or to them is missing.", "The lowest plasmon is taken as the first energy at which ε₁ rises through zero with an ε₂ under 2, or under 5 if that zero is sharp. The strongest peak of energy loss can lie far higher. Over 8 eV ε₁ often grazes zero, so the plasmon can be many eV wide, and another zero could have counted. Its energy hasn't been tested against measurement.", "The remaining notes are on the crystal's structure and ground state.", "Tm is calculated as trivalent, with its 4f electrons held in the core, so their moment and levels are left out. Its PAW file is pslibrary's, regenerated with an added f projector that was set by agreement with VASP.", "The ground state's values with spin–orbit coupling are our DFT code's without it, plus the changes that VASP finds in r²SCAN, since our DFT code can't add it with our PAW files that hold 4f electrons in the core."], "structure": {"cell": {"a": 6.531, "c": 4.911}, "sites": [["Tm", "2c", "1/3", "2/3", 0.25], ["Hg", "6h", 0.8328, 0.6656, 0.25]], "relaxed_in": "r²SCAN", "starting_structure": "a calculated one from the Materials Project"}, "values": {"unscreened_plasma_energy_of_free_electrons_eV": 5.68, "least_unscreened_plasma_energy_over_polarisations_eV": 5.53, "polarisation_of_plasmon_and_onset": "none, as they are those of the mean ε", "lowest_plasmon_eV": 9.36, "interband_onset_eV": null, "reflectance_percent": {"450 nm": 63, "550 nm": 68, "633 nm": 76, "650 nm": 76}, "permittivity_at_633_nm": {"ε1": -17, "ε2": 14}, "interband_ε2": {"0.5 eV": 108, "0.75 eV": 61, "1 eV": 47, "1.25 eV": 35, "1.5 eV": 27, "2 eV": 13, "3 eV": 9.3, "5 eV": 5.3}, "plasmonic_quality_−ε1/ε2_at_633_nm": 1.2, "colour_CIELAB": {"L*": 86, "a*": 3, "b*": 5, "C*": 6}, "sunlight_absorbed_by_an_opaque_piece_percent": 26, "daylight_through_a_10_nm_film_percent": 30, "width_of_hyperbolic_range_eV": 0.0, "absorption_of_a_small_sphere_in_water_um2_per_um3": {"400 to 700 nm": 20, "700 to 1350 nm": 3.0}, "mean_interband_ε2_from_800_to_2500_nm": 50}, "ground_state": {"method": "r²SCAN", "program": "our DFT code", "energy_above_hull_meV_per_atom": 0, "magnetic_order_without_4f_moments": "none"}, "notes_on_the_results": {"notes": ["The free electrons' plasma energy is 5.68 eV (5.7 across c and 5.5 along c). With the transitions between bands, the lowest plasmon lies at 9.36 eV, where the mean ε₁ rises through zero and ε₂, with the free electrons' part, is 1.9.", "The mean ε₂ of the transitions between bands is already over 1 at 0.3 eV, the lowest energy that is looked at, so no onset is given. A clear window, in which it stays under 1 just above the plasmon, is looked for only where the plasmon lies under 5 eV.", "At 633 nm, depending on the polarisation, it reflects 78% across c and 70% along c, a contrast of 8 points.", "The absorption of a small sphere of it in water has no strong, clear peak between 0.5 and 5 eV, but rises to 100 μm² per μm³ by 5 eV. The sphere's plasmon needs ε₁ near −3.5 and a small ε₂."]}, "run_times": {"this_property": ["Our DFT code, r²SCAN single point with independent-particle optics (8 atoms, 441 k-points, 62 empty bands): 21 min on 4 vCPUs (AMD EPYC)."]}}